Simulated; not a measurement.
{"formula": "PbSe", "space_group": "Fm-3m", "property": "point defect", "of": {"defect": "interstitial Pb"}, "method": {"name": "r²SCAN+rVV10 supercell at one k-point, searched from several starting structures in PBEsol, corrected for its size, and set against HSE06's band edges", "program": "VASP 6.6.1, with our DFT code for the band edges and the permittivity, and pydefect 0.10.1 for the correction", "known_error": "This sort of defect wasn't checked systematically, but donors' levels deeper than 0.1 eV were 0.4 eV from measured ones on average, and anion vacancies' 0.6 eV; formation energies were 0.5 eV off for Schottky and Frenkel pairs, nearly all in halides, and a like calculation of neutral oxygen vacancies was 0.8 eV off."}, "notes": ["Charges from +4 to 0 were calculated, in a supercell of 54 atoms whose images lie 13.0 Å apart. There, at one mean-value k-point, away from Γ, VASP relaxed ten defect structures with PBEsol, and then, with r²SCAN+rVV10, the best at each charge that the defect held. A relaxation stops, often at its first step in the second functional, once it is predicted to gain under 4 meV more in the first or 8 meV in the second, and that gain is counted. One that runs out of steps may have up to 50 meV left. The size correction (after Kumagai and Oba) uses a static permittivity of over 200.", "Only the nearest neighbours are listed, so longer bonds may be left out.", "The remaining notes are on the crystal's structure and ground state.", "Without spin–orbit coupling, the gap in r²SCAN+rVV10 of a compound of Pb, Bi or Po can be far wider than the real one, as it is in PbTe and Bi₂Te₃.", "With spin–orbit coupling a gap in r²SCAN+rVV10 is usually too narrow, so it needn't be nearer the real one than the gap without."], "caution": "Some of these results are doubtful; see the notes after them.", "structure": {"cell": {"a": 6.14}, "sites": [["Pb", "4a", 0, 0, 0], ["Se", "4b", 0.5, 0.5, 0.5]], "relaxed_in": "r²SCAN+rVV10", "starting_structure": "a calculated one from the Materials Project"}, "values": {"host_band_gap_eV": 0.72, "stable_charges": [2, 0], "further_charges_may_be_stable": true, "transition_levels": [{"charges": "+2/0", "above_valence_band_eV": 0.69, "below_conduction_band_eV": 0.03}], "formation_energy_with_fermi_level_at_valence_band_top_eV": {"+2": 1.19, "0": 2.57}, "formation_energy_with_fermi_level_in_mid_gap_eV": 1.91, "growth_for_these_energies": {"favours_the_defect": "most", "chemical_potentials_from_elements_at_0_K_eV": {"Pb": 0.0}, "in_equilibrium_with": ["elemental Pb"]}, "opposite_growth": {"chemical_potentials_from_elements_at_0_K_eV": {"Pb": -1.34}, "in_equilibrium_with": ["elemental Se"], "adds_to_formation_energy_eV": 1.34}}, "ground_state": {"method": "r²SCAN+rVV10", "program": "our DFT code", "energy_above_hull_meV_per_atom": 0, "magnetic_order": "none"}, "notes_on_the_results": {"notes": ["Aligned by the mean electrostatic potential, HSE06's valence-band top lies 0.11 eV below r²SCAN+rVV10's, and its conduction-band bottom 0.04 eV above r²SCAN+rVV10's, whose gap is 0.57 eV with the supercell's settings. Spin–orbit coupling is left out, and may narrow that gap by up to about 1 eV. Unless it is said below, a deep level stays put while those edges move, so its depth changes by that edge's shift.", "The level (+2/0) takes more than one electron at once, but there the charge +1 lies 0.03 eV higher by a hydrogen-like estimate, so near that a negative U isn't shown.", "At a charge of +2, it has 4 Se at 2.85 to 2.96 Å and 4 Pb at 3.07 to 3.21 Å. At a charge of 0, it has 3 Se at 2.83 to 2.91 Å and 4 Pb at 2.98 to 3.30 Å, and one Pb atom has moved 1.3 Å away from it.", "No run was made at a negative charge, since the search stops where PBEsol shows no level of the defect's own for more electrons, so such a state isn't ruled out.", "The remaining notes are on the crystal's structure and ground state.", "The crystal's relaxation began in space group Pnma with 8 atoms in the primitive cell, and ended within 0.03 Å of the higher symmetry of space group Fm-3m.", "An estimate puts this formula's other structure higher. It rests on a stored DFT result in our DFT code's r²SCAN+rVV10."]}, "run_times": {"this_property": ["Our DFT code, r²SCAN single point, 2 runs (2 atoms): 3 s (6×6×6 k-mesh) and 4 s (9×9×9 k-mesh) on 4 vCPUs (AMD EPYC).", "Our DFT code, r²SCAN single point with band energies, 3 runs (2 atoms, 7×7×7 k-mesh): from 3 s (bands at 73 k-points) to 4 s (bands at 4 k-points) on 4 vCPUs (AMD EPYC), summing to 10 s.", "Our DFT code, HSE06 single point (2 atoms, 6×6×6 k-mesh): 6 s on 16 vCPUs (AMD EPYC).", "Our DFT code, r²SCAN DFPT Γ-point phonons, permittivity and Born charges with their ground state (2 atoms, 9×9×9 k-mesh, further k-points of its own for the field's response): 20 s on 4 vCPUs (AMD EPYC).", "Our DFT code, r²SCAN DFPT Γ-point phonons with their ground state (2 atoms, 14×14×14 k-mesh): 7 s on 16 vCPUs (AMD EPYC).", "pydefect, finite-size charge corrections, 10 runs: 2 to 3 s each on 4 vCPUs (AMD EPYC), summing to 23 s.", "Its runs, timed or not, include those on the perfect crystal, and any on an element, but not those behind its hull of competing phases."]}}